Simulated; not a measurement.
{"film": "amorphous In–Zn oxide (In:Zn = 2:1)", "defect": "one H in an oxygen vacancy", "method": "Plane-wave PAW DFT in VASP 6.6.1, with the potentials In_d, Ga_d_GW, Zn, O and H, at 450 eV, in a periodic amorphous cell of about 72 metal atoms, made self-consistent at the one k-point (¼, ¼, ¼). Each run begins with a rough one in PBEsol, which in a charged cell gives a BRMIX warning, as it starts from neutral atoms. Every run is a single point at a structure that r²SCAN relaxed in our DFT code, in a cell that a learned potential had quenched. A defect's structure is a minimum from a search about one site. It needn't be the lowest there, nor its charge the stable one. The cell has one defect for about 100 O, and a uniform background cancels any charge. Its O are matched to the perfect film's by the least movement, which also names any vacant site, and a distance from the defect is from the nearest of that site and its H. r²SCAN and LAK are meta-GGAs, and HSE06 is a screened hybrid. A hyperfine coupling, as ESR or ENDOR sees it, is between the cell's one unpaired electron and a nucleus, with the atoms at rest, scalar relativity and no spin–orbit coupling. It has an isotropic (Fermi contact) part and a dipolar one, and its principal values include both. The core's polarisation is included for O, and left out for the metals. The nuclear g-factors are 5.586 for ¹H, −0.758 for ¹⁷O, 1.231 for ¹¹⁵In, 1.344 for ⁶⁹Ga and 0.350 for ⁶⁷Zn, from PySCF's table. An atom's spin is that within its own sphere, so the atoms' spins add up to less than one, and H's small sphere holds only about 37% of a neutral H atom's. The spread is the share of the atoms over which the spin lies, by the participation ratio of their spins' sizes. The pattern's standard deviation is that in field of all the ESR lines together, resolved splittings included, from the couplings of all the cell's In, Ga and H, taken as those isotopes, over all directions, at a g of 2 and in a much greater field. It isn't one line's width, and where one nucleus gives most of it, ESR may see separate lines. In, Ga and Zn count as bonded to O within 2.65, 2.35 and 2.5 Å, and to H within 2.45, 2.2 and 2.25, and H to O within 1.3.", "film's_making": "The film is modelled by 8 cubic, periodic and stoichiometric cells of 168 atoms, with no surface and no hydrogen of their own. A learned potential cooled each from a melt, at 30 K/ps from 1,900 to 700 K, at no pressure. Most compositions were cooled more slowly, but those like this one then tend to crystallise. r²SCAN relaxed the cells to zero pressure, though a cube keeps a shear stress of about 1 GPa, and aged them: it put a vacancy (neutral, and +2) or a proton at each O, or a hydride beside each metal atom, relaxed, undid that and relaxed again, and kept any form that was over 0.04 eV lower with no O–O or metal–metal bond. A wider search can still find lower ones. A sputtered or ALD film isn't made so, and its structure may differ.", "known_errors": "Such a form is almost never the stable one, and many sites have none. Of about 2,100, 99% lay over the mean of the two neighbouring charges in HSE06, and a neutral H atom by 1.7 to 3.2 eV. In eight small radicals in r²SCAN, each element's largest principal values were on average within 3% of those of PySCF with all electrons. In another, whose spin lies in a p orbital of O, r²SCAN's isotropic part there was 50% too large, and HSE06's 4%. At a Zn with spin in its d shell, the core's term that is left out can exceed the isotropic coupling. In six defects' cells in r²SCAN, four k-points moved the largest isotropic coupling by at most 3%, though in three the gap closed, so a larger cell, which wasn't tried, might not hold the electron so. LAK's and HSE06's values are at r²SCAN's structure, and would differ at their own. No second code has repeated a film.", "lab_check": "Against the largest principal values at ten nuclei, of interstitial Zn in ZnSe, H in CaF₂, muonium in MgO and the radicals ZnH, GaO and InO, HSE06's median miss was 5%, with eight within 30%, which passes our bars of 15% and three quarters. r²SCAN's was 5%, and LAK's 6%. But the only Ga and In among them, in GaO and InO, were 46 and 68% too small in HSE06, 30 and 44% in r²SCAN, and 10 and 12% in LAK. We found no measured coupling of a vacancy, or in a film.", "series": "Hyperfine couplings: single H atoms in oxygen vacancies in amorphous In–Zn oxide (In:Zn = 2:1)", "cell": {"name": "cell 5, site 156", "atoms_with_no_defect": "In48 Zn24 O96", "side_Å": 12.98, "film's_density_g/cm³": 6.48}, "charge": "0", "hydrogen_is": "H on metal", "metals_about_the_vacant_site_in_the_perfect_film": "In4", "atoms_within_4_Å_of_the_defect_or_described_below,_by_their_numbers_in_this_cell,_xyz_in_Å": "the vacant site: 0.10 -0.26 -0.32; H 167: 0.00 0.00 0.00; In 31: -1.26 0.99 -0.97; In 16: 1.85 0.19 0.99; In 41: 0.61 -2.07 -1.39; O 103: -0.74 -0.77 -2.27; O 148: 0.18 0.31 2.38; O 147: 2.33 -1.27 -0.48; In 2: -0.57 -1.61 1.98; O 98: -0.48 -2.77 0.29; O 161: 1.37 2.30 0.55; O 157: -1.73 2.47 0.51; Zn 71: -0.20 2.74 1.70; O 133: -3.23 0.39 -0.09; O 110: -0.16 2.64 -2.01; O 162: -2.62 -1.01 2.08; In 21: -2.92 1.20 1.98; O 117: -2.60 1.20 -2.63; O 149: 1.26 -2.71 2.42; Zn 49: -3.56 -1.48 0.32; Zn 65: 1.07 3.66 -0.90; Zn 50: 0.54 1.81 -3.70; O 165: -3.06 -2.54 -1.21; In 30: 1.40 -2.61 -4.42; In 5: 0.57 -2.64 4.75; In 45: 5.27 -2.74 -3.70; O 136: 3.07 -2.17 -3.12", "about_this_form": ["In r²SCAN this form's highest filled level lies over the conduction edge or within 0.3 eV of it, so in a larger cell the band may take its electrons."], "electrons": "one more than O²⁻, OH⁻, H⁻ and H₂ need", "spin's_spread": {"r²SCAN": 0.073, "LAK": 0.064, "HSE06": 0.056}, "atom_with_the_most_spin_in_its_sphere": {"r²SCAN": "In 30", "LAK": "In 30", "HSE06": "In 30"}, "nuclei,_which_are_any_H_and_the_atoms_with_the_most_spin_or_contact_density": [{"nucleus": "¹H of atom 167", "neighbours_(and_how_many_O_each_metal_has)": "In at 1.87 Å (5 O), In at 2.11 Å (5 O); nearest O at 2.40 and 2.50 Å", "spin_in_s,_p_and_d": {"r²SCAN": "0.008 0.000 0.000", "LAK": "0.006 0.000 0.000", "HSE06": "0.006 0.000 0.000"}, "isotropic_coupling_MHz": {"r²SCAN": 31.4, "LAK": 25.0, "HSE06": 24.6}, "principal_values_MHz": {"r²SCAN": [30.5, 30.8, 32.8], "LAK": [24.0, 24.4, 26.6], "HSE06": [23.7, 23.9, 26.2]}}, {"nucleus": "¹¹⁵In of atom 30", "neighbours": "O at 2.12, 2.14, 2.16 and 2.17 Å; nearest metal In at 3.04 Å", "from_the_defect_Å": 4.9, "in_the_perfect_film": "O at 2.12, 2.13, 2.14, 2.14 and 2.15 Å; nearest metal Zn at 3.00 Å", "moved_from_there_Å": 0.24, "spin_in_s,_p_and_d": {"r²SCAN": "0.066 0.047 0.008", "LAK": "0.073 0.055 0.006", "HSE06": "0.080 0.049 0.009"}, "isotropic_coupling_MHz": {"r²SCAN": 2027, "LAK": 2101, "HSE06": 2239}, "principal_values_MHz": {"r²SCAN": [1974, 1974, 2134], "LAK": [2038, 2039, 2226], "HSE06": [2177, 2180, 2359]}}, {"nucleus": "¹¹⁵In of atom 41", "neighbours": "O at 2.07, 2.10, 2.11 and 2.33 Å; nearest metal In at 3.09 Å", "from_the_defect_Å": 2.16, "in_the_perfect_film": "O at 2.13, 2.15, 2.19, 2.20, 2.35 and 2.38 Å; nearest metal In at 2.98 Å", "moved_from_there_Å": 0.24, "spin_in_s,_p_and_d": {"r²SCAN": "0.039 0.034 0.007", "LAK": "0.042 0.040 0.007", "HSE06": "0.046 0.036 0.008"}, "isotropic_coupling_MHz": {"r²SCAN": 1178, "LAK": 1196, "HSE06": 1278}, "principal_values_MHz": {"r²SCAN": [1138, 1140, 1255], "LAK": [1149, 1152, 1287], "HSE06": [1234, 1235, 1364]}}, {"nucleus": "¹⁷O of atom 103", "neighbours_(and_how_many_O_each_metal_has)": "In at 2.07 Å (5 O), In at 2.07 Å (4 O), In at 2.25 Å (5 O)", "from_the_defect_Å": 2.17, "in_the_perfect_film": "In at 2.13 Å (6 O), In at 2.14 Å (5 O), In at 2.17 Å (6 O)", "moved_from_there_Å": 1.71, "spin_in_s,_p_and_d": {"r²SCAN": "0.007 0.072 0.000", "LAK": "0.008 0.078 0.000", "HSE06": "0.008 0.072 0.000"}, "isotropic_coupling_MHz": {"r²SCAN": -59.0, "LAK": -66.4, "HSE06": -63.0}, "principal_values_MHz": {"r²SCAN": [-45.1, -45.5, -86.4], "LAK": [-52.4, -53.1, -93.8], "HSE06": [-48.5, -49.0, -91.5]}}, {"nucleus": "¹⁷O of atom 136", "neighbours_(and_how_many_O_each_metal_has)": "In at 2.16 Å (4 O), In at 2.23 Å (6 O), In at 2.32 Å (6 O), In at 2.34 Å (6 O)", "from_the_defect_Å": 4.51, "in_the_perfect_film": "In at 2.12 Å (5 O), In at 2.31 Å (6 O), In at 2.32 Å (6 O), In at 2.38 Å (6 O)", "moved_from_there_Å": 0.52, "spin_in_s,_p_and_d": {"r²SCAN": "0.006 0.067 0.000", "LAK": "0.007 0.071 0.000", "HSE06": "0.008 0.071 0.000"}, "isotropic_coupling_MHz": {"r²SCAN": -57.5, "LAK": -62.6, "HSE06": -63.0}, "principal_values_MHz": {"r²SCAN": [-44.5, -44.8, -83.3], "LAK": [-49.8, -50.2, -87.8], "HSE06": [-48.7, -49.1, -91.0]}}, {"nucleus": "¹¹⁵In of atom 5", "neighbours": "O at 2.12, 2.15, 2.19, 2.21, 2.26 and 2.43 Å; nearest metal Zn at 3.11 Å", "from_the_defect_Å": 5.46, "in_the_perfect_film": "O at 2.12, 2.17, 2.18, 2.24, 2.26 and 2.33 Å; nearest metal Zn at 3.10 Å", "moved_from_there_Å": 0.14, "spin_in_s,_p_and_d": {"r²SCAN": "0.003 0.002 0.001", "LAK": "0.003 0.002 0.001", "HSE06": "0.003 0.002 0.001"}, "isotropic_coupling_MHz": {"r²SCAN": 109, "LAK": 86, "HSE06": 95}, "principal_values_MHz": {"r²SCAN": [106, 107, 113], "LAK": [83, 83, 90], "HSE06": [93, 93, 100]}}, {"nucleus": "¹¹⁵In of atom 45", "neighbours": "O at 2.08, 2.11, 2.19, 2.20, 2.34 and 2.35 Å; nearest metal In at 3.12 Å", "from_the_defect_Å": 6.65, "in_the_perfect_film": "O at 2.06, 2.07, 2.16, 2.18 and 2.28 Å; nearest metal In at 3.15 Å", "moved_from_there_Å": 0.12, "spin_in_s,_p_and_d": {"r²SCAN": "0.003 0.001 0.001", "LAK": "0.003 0.001 0.001", "HSE06": "0.003 0.001 0.001"}, "isotropic_coupling_MHz": {"r²SCAN": 105, "LAK": 89, "HSE06": 91}, "principal_values_MHz": {"r²SCAN": [102, 103, 109], "LAK": [86, 86, 94], "HSE06": [89, 89, 96]}}], "ESR_pattern's_standard_deviation_mT": {"whole": {"r²SCAN": 242.0, "LAK": 249.0, "HSE06": 265.5}, "without_the_nucleus_that_adds_most": {"r²SCAN": 123.5, "LAK": 124.3, "HSE06": 132.9}}, "run_times": ["r²SCAN single point with spin, and hyperfine couplings, in VASP (168 atoms): 1,407 s on 16 vCPUs (Intel Xeon).", "LAK single point with spin, and hyperfine couplings, in VASP (168 atoms): 1,631 s on 16 vCPUs (Intel Xeon).", "HSE06 single point with spin, and hyperfine couplings, in VASP (168 atoms): 3,360 s on 32 vCPUs (AMD EPYC)."]}